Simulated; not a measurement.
{"formula": "LaYPd6", "space_group": "P4/mmm", "property": "relaxed structure and formation energy", "method": {"name": "r²SCAN", "program": "dft", "known_error": "On alloys and other crystals with few anions or none in our tests, it missed measured formation enthalpies by 0.05 eV per atom and volumes by 1.5% on average. Its competing phases and elements may have used any of our builds. Put on one zero, their energies agreed within 0.13 meV per atom in nine of ten, but about one magnetic run in fifty ended in another state."}, "notes": ["A learned potential took the relaxation's first steps, and DFT finished it. No distortion of lower symmetry was looked for, except any that an order of spins or orbitals brings, so the crystal may be unstable against one.", "The hull is built from a list of measured and predicted phases of these elements, in the same method. Most of those were relaxed by a learned potential and then loosely by DFT, which in a few left the potential's cell as it was.", "In our tests the cohesive energies of 22 transition metals missed by 0.4 eV per atom on average, and a compound carries its elements' errors in proportion.", "The states at the Fermi level are averaged over about 0.1 eV.", "A label such as Pd1 counts that element's sites, in the structure's order.", "The formation energy is relative to double hcp La, hcp Y (ferromagnetic in r²SCAN, unlike the real metal; the moments lower that metal by about 40 meV per Y atom) and fcc Pd (ferromagnetic in r²SCAN, unlike the real metal; the moments lower that metal by about 10 meV per Pd atom).", "Our list of phases has no other structure of this formula, so none was compared."], "values": {"formation_energy_eV_per_atom": -0.85, "energy_above_hull_meV_per_atom": 1, "cohesive_energy_eV_per_atom": 4.93, "band_gap_eV": 0.0, "states_at_fermi_level_per_eV_per_atom": 0.25, "unenhanced_sommerfeld_coefficient_mJ_per_K2_per_mol_of_atoms": 0.59, "density_g_per_cm3": 10.08, "volume_Å3_per_atom": 17.84, "magnetic_order": "none", "dimensions_of_bonding": 3, "is_polar": false, "nearest_neighbours_Å": {"Pd–Pd": 2.89, "Y–Pd": 2.89, "La–Pd": 2.94}, "neighbours": {"La": "12 Pd (4 at 2.94 and 8 at 2.97 Å) [cuboctahedron]", "Y": "12 Pd (8 at 2.89 and 4 at 2.94 Å) [cuboctahedron]", "Pd1": "4 La at 2.94 Å and 8 Pd at 2.97 Å [cuboctahedron]", "Pd2": "8 Pd at 2.89 Å and 4 Y at 2.94 Å [cuboctahedron]", "Pd3": "2 Y at 2.89 Å, 8 Pd (2 at 2.89, 4 at 2.94 and 2 at 2.97 Å) and 2 La at 2.97 Å [cuboctahedron]"}, "lowest_mixture_of_other_formulas": [{"formula": "LaPd3", "space_group": "Pm-3m", "share_of_atoms": 0.5, "formation_energy_eV_per_atom": -0.82, "structure_is_from": "the Materials Project"}, {"formula": "YPd3", "space_group": "Pm-3m", "share_of_atoms": 0.5, "formation_energy_eV_per_atom": -0.883, "structure_is_from": "the Materials Project"}], "energy_above_that_mixture_meV_per_atom": 1}, "structure": {"cell": {"a": 4.155, "c": 8.27}, "sites": [["La", "1a", 0, 0, 0], ["Y", "1b", 0, 0, 0.5], ["Pd", "1c", 0.5, 0.5, 0], ["Pd", "1d", 0.5, 0.5, 0.5], ["Pd", "4i", 0, 0.5, 0.257]], "relaxed_in": "r²SCAN", "before_relaxation": {"source": "a calculated one from the Alexandria database", "space_group": "P4/mmm", "cell": {"a": 4.192, "c": 8.333}, "sites": [["La", "1a", 0, 0, 0], ["Y", "1b", 0, 0, 0.5], ["Pd", "1c", 0.5, 0.5, 0], ["Pd", "1d", 0.5, 0.5, 0.5], ["Pd", "4i", 0, 0.5, 0.2564]]}}, "notes_on_the_results": {"notes": ["The relaxed crystal is itself among the listed phases, one built by analogy with a form of LaCePd₆.", "No lower state came from starting with parallel spins.", "Its electrons could fill whole bands, but these overlap the next by at least 1.54 eV."]}, "run_times": {"relaxation_and_ground_state": ["The learned potential PET-MAD, first guess at the structure, which DFT may not use (8 atoms): 12 s on 4 vCPUs (AMD EPYC).", "r²SCAN single point, 5 runs (8 atoms): from 8 s (216 k-points, light settings) to 17 s (576 k-points) on 4 vCPUs (AMD EPYC), summing to 61 s.", "r²SCAN relaxation (8 atoms, 294 k-points, 4 steps): 17 s on 4 vCPUs (AMD EPYC).", "r²SCAN relaxation (8 atoms, 576 k-points, 4 steps): 10 s on 16 vCPUs (AMD EPYC).", "r²SCAN single point with band energies (8 atoms, 294 k-points, bands at 160 k-points): 17 s on 4 vCPUs (AMD EPYC).", "Together these used 9.8 vCPU-minutes."]}}